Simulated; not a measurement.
{"formula": "Co6ZnAs4", "space_group": "P-6m2", "property": "orbital make-up of the electronic states", "method": {"name": "r²SCAN, with Löwdin's projections of the states", "program": "our DFT code", "known_error": "In our tests on 61 crystals, our DFT code and VASP agreed within 0.05 eV on a centre and 1 point on a share nine times in ten, but another choice of orbitals often changes a share by 10 to 60% of itself, and typically moves a centre by 0.1 eV, or by 0.3 for an early metal's d and 0.7 for a metal's p."}, "notes": ["Our DFT code projects the states on free atoms' orbitals, made orthogonal by Löwdin's method, and our own script averages over energy, so counts and shares are approximate.", "A shell's centre is the mean energy of the middle 80% of its filled states, over all its element's atoms, and its marks are the means around their 10% and 90% points. Its count includes its share of the bonds, so a formally empty shell has one too.", "In our tests against measurement (in arXiv:1505.05245 and arXiv:2007.11150), r²SCAN put the d states of Zn and Cd 1.6 to 3.2 eV too high.", "Energies are from the Fermi level, and states are counted down to −12 eV, or −17 for Zn 3d, As 4s and As 4p. A shell may have gaps between its marks, so its centre is a mean and needn't be a level. Weight in a distant band can pull a mark far out, and the centre too.", "Densities of states are of both spins, and are converged to about 5%, except beside narrow peaks and in dips. Those at the Fermi level are averaged over about 0.1 eV, so beside a steep edge they take in its tail.", "The rest of the states lies in shells that aren't named, such as most elements' outer s, or in no orbital, as between the atoms. Most metals' empty p shells aren't projected on, so their neighbours' counts and shares take in part of that weight.", "The remaining notes are on the crystal's structure and ground state.", "r²SCAN puts the magnetic metals Cr, Fe and Co too low in energy beside many of their compounds, so one that has been made can seem unstable, most of all where that element is among its competing phases.", "r²SCAN can give a metal moments that are too large, or that the real one lacks, and can choose the wrong order."], "caution": "The crystal's structure or ground state is in some doubt; see the notes after the results.", "structure": {"cell": {"a": 6.849, "c": 3.415}, "sites": [["Co", "3j", 0.5358, 0.4642, 0], ["Co", "3k", 0.1973, 0.8027, 0.5], ["Zn", "1a", 0, 0, 0], ["As", "1c", "1/3", "2/3", 0], ["As", "3k", 0.817, 0.183, 0.5]], "relaxed_in": "r²SCAN", "starting_structure": "a calculated one from the Alexandria database"}, "values": {"filled_shells": {"Co 3d": {"electrons_per_atom": 8.0, "centre_eV": -1.97, "lower_mark_eV": -4.3, "upper_mark_eV": -0.7}, "Zn 3d": {"electrons_per_atom": 10.0, "centre_eV": -7.92, "lower_mark_eV": -8.1, "upper_mark_eV": -7.4}, "As 4s": {"electrons_per_atom": 1.6, "centre_eV": -12.54, "lower_mark_eV": -14.0, "upper_mark_eV": -7.6}, "As 4p": {"electrons_per_atom": 3.8, "centre_eV": -5.13, "lower_mark_eV": -7.5, "upper_mark_eV": -2.2}}, "states_at_the_fermi_level_per_eV_per_atom": 0.41, "mean_states_per_eV_per_atom_in_ranges_from_the_fermi_level": {"−1.5 to 0 eV": 1.25, "−0.3 to 0 eV": 0.48, "0 to 0.3 eV": 0.45, "0 to 1.5 eV": 0.58}, "shares_at_the_fermi_level_percent": {"Co 3d": 76, "As 4p": 16, "As 4s": 2, "the rest": 5}, "states_at_the_fermi_level_per_eV_per_atom_of_its_element": {"Co 3d": 0.58, "Zn 3d": 0.008, "As 4s": 0.026, "As 4p": 0.18}}, "ground_state": {"method": "r²SCAN", "program": "our DFT code", "energy_above_hull_meV_per_atom": 116, "magnetic_order": "ferromagnetic", "kind_of_order_is_decided_in_this_method": false}, "notes_on_the_results": {"notes": ["Within 1.5 eV of the Fermi level the density of states, per eV and atom and averaged over about 0.1 eV, is highest (2.10) at −1.05 eV. Within 1.5 eV of the Fermi level it is lowest (0.41) at the Fermi level.", "The remaining notes are on the crystal's structure and ground state.", "The magnetic order is undecided, since the lowest states are too close to rank with confidence."]}, "run_times": {"this_property": ["Our DFT code, r²SCAN single point with density of states (11 atoms, 360 k-points, 2,299-point k-mesh for the density of states, spin-polarised): 51 s on 16 vCPUs (AMD EPYC)."]}}